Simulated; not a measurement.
{"formula": "Rh3Pd2Ga3", "space_group": "Immm", "property": "electric field gradients and quadrupole couplings", "method": {"name": "r²SCAN", "program": "our DFT code", "known_error": "In our tests on 74 crystals, 83 quadrupole couplings of various elements lay typically 10% from the measured ones, and within 25% four times in five, though small ones can be far off."}, "notes": ["The gradients are for atoms at rest. Vzz is the tensor's principal value of largest size. A coupling is the size of eQVzz/h, for the isotope's tabulated quadrupole moment Q (Stone, IAEA, INDC(NDS)-0833, 2021). A site's number counts its element's sites in the structure's order.", "The gradient at Pd is what is left of large parts that cancel. In our repeats of gradients over 0.3 × 10²¹ V/m² that passed our other checks, our DFT code's and VASP's sizes differed by over a quarter at 3 of 36 sites of Pd and 12 of 55 of Pt."], "caution": "Some of these results are doubtful; see the notes after them.", "structure": {"cell": {"a": 2.993, "b": 4.318, "c": 17.304}, "sites": [["Rh", "2a", 0, 0, 0], ["Rh", "4j", 0.5, 0, 0.3816], ["Pd", "4i", 0, 0, 0.2362], ["Ga", "2c", 0.5, 0.5, 0], ["Ga", "4j", 0.5, 0, 0.1222]], "relaxed_in": "r²SCAN", "starting_structure": "a calculated one from the Alexandria database"}, "values": {"sites": {"Rh1": {"Vzz_1e21_V_per_m2": 1.23, "asymmetry": 0.66}, "Rh2": {"Vzz_1e21_V_per_m2": 1.46, "asymmetry": 0.55}, "Pd": {"Vzz_1e21_V_per_m2": 3.58, "asymmetry": 0.59, "isotope": "105Pd", "quadrupole_coupling_size_MHz": 57.2, "highest_NQR_line_MHz": 16.2}, "Ga1": {"Vzz_1e21_V_per_m2": -2.97, "asymmetry": 0.96, "Vzz_axis": "along c", "isotope": "69Ga", "quadrupole_coupling_size_MHz": 12.3, "highest_NQR_line_MHz": 7.03}, "Ga2": {"Vzz_1e21_V_per_m2": -1.3, "asymmetry": 0.26, "Vzz_axis": "along c", "isotope": "69Ga", "quadrupole_coupling_size_MHz": 5.38, "highest_NQR_line_MHz": 2.72}}}, "ground_state": {"method": "r²SCAN", "program": "our DFT code", "energy_above_hull_meV_per_atom": 44, "magnetic_order": "none"}, "notes_on_the_results": {"notes": ["By Löwdin's projections, Ga1's p orbital along the axis of Vzz holds 0.74 electrons, and the two across it 0.70 each on average; Ga2's p orbital along the axis of Vzz holds 0.75 electrons, and the two across it 0.71 each on average. These counts move charge from anions to cations, so they compare only between sites with like neighbours, and to about 0.03 electron. In our tests an imbalance of under 0.2 electron followed the gradient poorly.", "At Rh1, Rh2 and Pd, a coarser mesh of k-points may change the gradient by up to a quarter, or by 0.04 × 10²¹ V/m² where it is small.", "Where the asymmetry is near 1, Vzz's sign and axis say little."]}, "run_times": {"this_property": ["Our DFT code, r²SCAN single point with electric field gradients, 2 runs (8 atoms): 16 s (1,728 k-points) and 36 s (4,096 k-points) on 16 vCPUs (AMD EPYC).", "Our DFT code, r²SCAN single point (8 atoms, 768 k-points): 46 s on 4 vCPUs (AMD EPYC).", "Together these used 17 vCPU-minutes."]}}